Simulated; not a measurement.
{"reaction": "BCl2(OiPr) → BHCl2 + Me2CO", "what": "β-Hydride elimination from OiPr in dichloro(isopropoxy)borane, in the gas", "ligands": {"OiPr": "isopropoxo"}, "about": "Each species is calculated as one uncharged molecule in vacuum, in its lowest form found, whatever its form in a real solid, liquid or vapour. Molecules are chosen to fill series, and some have never been made.", "series": ["β-Hydride elimination from OiPr in MCl2(OiPr), in the gas", "β-Hydride elimination from X in BCl2X, in the gas", "β-Hydride elimination from OiPr in B(OiPr)Z2, in the gas"], "method": {"program": "The DFT code, in Gaussian basis sets, with all electrons and scalar relativity (X2C).", "structures": "Shapes, conformers and spins were searched with the learned potential OrbMol-v2. The lowest few of each spin were then relaxed in PBE0-D3(BJ), which also gave the harmonic vibrations. That used x2c-TZVPPall on C and H, and the energies' basis on other atoms.", "energies": "Single points on those structures, each with a search for lower electronic states, in x2c-TZVPPall (quadruple zeta from K on) with added diffuse functions, and with no counterpoise correction. Open shells are unrestricted, and so is a singlet where that lowers it. Each species has the spin that is lowest in ωB97M-V, which is the main method. ωB97M(2) is a double hybrid.", "CCSD(T)": "On restricted Hartree–Fock orbitals, in x2c-TZVPPall, plus MP2's change on going to x2c-QZVPPall with added diffuse functions. Hf to Hg instead have cc-pwCVTZ-PP and cc-pwCVQZ-PP, with core potentials. The valence is correlated, with any shells just under it, and the rest is frozen. It isn't extrapolated to a complete basis.", "thermal_terms": "An ideal gas at 1 bar, of rigid rotors with PBE0-D3(BJ)'s unscaled harmonic vibrations. The entropy of modes under about 100 cm⁻¹ is damped by Grimme's formula. Only one conformer counts, so entropies and free energies of floppy molecules are rough. All the methods share these terms, and the spin–orbit shift.", "charges_and_bond_orders": "Intrinsic charges and spin populations come from the DFT code's own form of intrinsic atomic orbitals, and bond orders are Wiberg–Mayer indices in similar orbitals.", "spin_orbit_coupling": "Only degenerate radicals' first-order lowering is counted, from their PBE0 orbitals, or for a free atom from the DFT code's built-in PBE atom."}, "check_against_measurements": "This kind of step is unchecked, as the check had no such case. On 16 measured enthalpies of reductive elimination (of H2, CH4, SiH4 or a halogen, mostly from groups 13 and 14), ωB97M-V is off by a mean of 11 kJ/mol (3.7%), and passes the marks that were set beforehand.", "check_of_the_search": "Of 139 random reactions that were searched again, with 2.5 times the effort and other random starts, 0 of 263 species and 2 of 32 saddles came out over 4 kJ/mol lower. The largest fall in a barrier was 41 kJ/mol (13%). The reaction enthalpies moved by a mean of 0.1 kJ/mol (0.04%). That leaves out 1 whose repeat hadn't ended.", "products_less_reactants": {"enthalpy_at_298_K_kJ_per_mol": {"ωB97M-V": 188.7, "PBE0-D3(BJ)": 191.3, "r²SCAN-D4": 188.0, "ωB97M(2)": 188.6, "CCSD(T)": 189.4}, "agreement": "The 5 values agree on its sign. They span 3 kJ/mol, or 2% of ωB97M-V's.", "its_parts_kJ_per_mol": {"ωB97M-V electronic energy": 205.2, "spin–orbit shift": 0.0, "PBE0-D3(BJ) zero-point energy": -19.9, "heating to 298 K": 3.4}, "PBE0-D3(BJ)_entropy_at_298_K_J_per_mol_K": 176, "ωB97M-V_Gibbs_energy_at_1_bar_kJ_per_mol": {"298 K": 136, "500 K": 100, "700 K": 65}, "D3(BJ)_dispersion's_part_of_PBE0's_value_kJ_per_mol": 10.4}, "barrier": {"path": "One step, in the reactant's spin, in which a hydrogen moves from the ligand's β carbon to the centre, through a four-membered ring. No other mechanism was searched, and one may be faster.", "search": "It's the lowest found in 16 tries with the learned potential OrbMol-v2, refined in PBE0-D3(BJ). It was followed downhill to both sides in PBE0-D3(BJ) too.", "check_against_measurements": "This reaction counts as unchecked, as the check had too few cases like it. A check on 9 measured activation energies (of β-hydride elimination from alkyls of B, Al and Ga, and of the decay of SiH4, Si2H6 and GeH4) missed its marks, as only 5 gave a saddle in PBE0. With ωB97M-V added for such saddles, 9 of the same cases give one, and ωB97M-V is off by a mean of 10 kJ/mol (6.3%), and most on Si2H6, whose saddle lies under its products. Its changes between like molecules are 83% off, and too few are clear for a verdict.", "from_the_separate_reactants_to_the_saddle_without_tunnelling": {"enthalpy_at_298_K_kJ_per_mol": {"ωB97M-V": 204.9, "PBE0-D3(BJ)": 202.2, "r²SCAN-D4": 198.3, "ωB97M(2)": 211.2, "CCSD(T)": 216.6}, "agreement": "The 5 values agree on its sign. They span 18 kJ/mol, or 9% of ωB97M-V's.", "its_parts_kJ_per_mol": {"ωB97M-V electronic energy": 219.8, "spin–orbit shift": 0.0, "PBE0-D3(BJ) zero-point energy": -15.8, "heating to 298 K": 1.0}, "PBE0-D3(BJ)_entropy_at_298_K_J_per_mol_K": 3, "ωB97M-V_Gibbs_energy_at_1_bar_kJ_per_mol": {"298 K": 204, "500 K": 204, "700 K": 205}, "D3(BJ)_dispersion's_part_of_PBE0's_value_kJ_per_mol": -2.5}, "saddle_in_PBE0-D3(BJ)": {"imaginary_wavenumber_cm⁻¹": 189, "breaking": [{"bond": "C–H", "length_Å": 2.09, "order": 0.04}, {"bond": "B–O", "length_Å": 1.612, "order": 0.58}], "forming": [{"bond": "B–H", "length_Å": 1.222, "order": 0.86}], "moving_hydrogen's_intrinsic_charge_e": -0.01, "centre's_intrinsic_charge_e": 0.06, "atoms_Å": "B 0.000 0.000 0.000; Cl -0.210 1.451 -1.063; Cl 1.316 -1.163 -0.442; C -0.597 -1.225 2.728; C -0.680 0.089 2.053; C -1.869 0.953 2.218; O 0.345 0.552 1.474; H -0.187 -1.028 3.727; H 0.109 -1.868 2.204; H -1.569 -1.696 2.848; H -1.063 -0.593 0.115; H -1.690 1.548 3.122; H -1.946 1.644 1.380; H -2.784 0.382 2.363"}}, "rates": {"method": "Transition-state theory for this one path, with no tunnelling or recrossing. It's capped where the step or its reverse would outrun the collisions of hard spheres 5 Å across. It's the forward rate alone, in the high-pressure limit, so a small molecule at a reactor's pressure can be far slower, and a surface far faster. The rates aren't checked against measurements, and an error of 10 kJ/mol changes one 8-fold at 300 °C. The methods share their entropies, whose error can be tenfold too, and isn't in the spread.", "200 °C": {"log10_of_the_rate_per_s": {"ωB97M-V": -9.5, "PBE0-D3(BJ)": -9.3, "r²SCAN-D4": -8.8, "ωB97M(2)": -10.2, "CCSD(T)": -10.8}, "spread_across_methods_in_powers_of_ten": 2.0, "in_ωB97M-V": {"set_by": "the saddle", "ΔH_kJ_per_mol": 205, "log10_of_the_prefactor_of_exp(−ΔH/RT)_per_s": 13.1}}, "300 °C": {"log10_of_the_rate_per_s": {"ωB97M-V": -5.5, "PBE0-D3(BJ)": -5.3, "r²SCAN-D4": -4.9, "ωB97M(2)": -6.1, "CCSD(T)": -6.6}, "spread_across_methods_in_powers_of_ten": 1.7, "in_ωB97M-V": {"set_by": "the saddle", "ΔH_kJ_per_mol": 205, "log10_of_the_prefactor_of_exp(−ΔH/RT)_per_s": 13.1}}, "400 °C": {"log10_of_the_rate_per_s": {"ωB97M-V": -2.7, "PBE0-D3(BJ)": -2.5, "r²SCAN-D4": -2.2, "ωB97M(2)": -3.2, "CCSD(T)": -3.6}, "spread_across_methods_in_powers_of_ten": 1.4, "in_ωB97M-V": {"set_by": "the saddle", "ΔH_kJ_per_mol": 205, "log10_of_the_prefactor_of_exp(−ΔH/RT)_per_s": 13.2}}}, "species": [{"species": "BCl2(OiPr)", "name": "dichloro(isopropoxy)borane", "formula": "C3H7BCl2O", "spin": "singlet", "starts_relaxed": {"by the learned potential": 32, "by DFT, until clearly higher": 1}, "in_PBE0-D3(BJ)": {"bonds_to_the_centre": [{"ligand": "Cl", "count": 1, "distances_Å": {"B–Cl": 1.755}, "bond_order": 1.15, "relaxed_force_constant_N_per_m": 345, "ligand's_intrinsic_charge_e": -0.1}, {"ligand": "Cl", "count": 1, "distances_Å": {"B–Cl": 1.765}, "bond_order": 1.12, "relaxed_force_constant_N_per_m": 320, "ligand's_intrinsic_charge_e": -0.12}, {"ligand": "OiPr", "count": 1, "distances_Å": {"B–O": 1.329}, "bond_order": 1.22, "relaxed_force_constant_N_per_m": 697, "ligand's_intrinsic_charge_e": -0.12}], "angles_degrees": {"Cl–B–Cl": [118], "Cl–B–O": [118, 123]}, "centre's_charge_e": {"intrinsic": 0.34, "Bader": 2.18}, "dipole_moment_D": 2.76, "highest_filled_level_eV": -8.82, "orbital_gap_eV": 8.5, "zero_point_energy_kJ_per_mol": 278.4, "entropy_at_298_K_J_per_mol_K": 388, "strongest_harmonic_infrared_bands_[cm⁻¹,km/mol]": [[959, 102], [967, 280], [1364, 281], [1413, 107], [1429, 306]], "atoms_Å": "B 0.000 0.000 0.000; Cl 1.176 1.131 -0.645; Cl -0.218 -1.547 -0.822; C -0.974 -1.344 2.759; C -1.669 -0.466 1.744; C -2.677 0.471 2.364; O -0.686 0.351 1.083; H -0.450 -0.731 3.494; H -0.254 -2.005 2.275; H -1.706 -1.962 3.282; H -2.154 -1.090 0.989; H -2.195 1.113 3.103; H -3.139 1.103 1.605; H -3.462 -0.102 2.861"}}, {"species": "BHCl2", "name": "dichloroborane", "formula": "HBCl2", "spin": "singlet", "starts_relaxed": {"by the learned potential": 16, "by DFT, until clearly higher": 3}, "in_PBE0-D3(BJ)": {"bonds_to_the_centre": [{"ligand": "H", "count": 1, "distances_Å": {"B–H": 1.186}, "bond_order": 0.95, "relaxed_force_constant_N_per_m": 395, "ligand's_intrinsic_charge_e": 0.03}, {"ligand": "Cl", "count": 2, "distances_Å": {"B–Cl": 1.734}, "bond_order": 1.27, "relaxed_force_constant_N_per_m": 369, "ligand's_intrinsic_charge_e": -0.05}], "angles_degrees": {"Cl–B–Cl": [121], "Cl–B–H": [120]}, "centre's_charge_e": {"intrinsic": 0.07, "Bader": 2.01}, "dipole_moment_D": 0.47, "highest_filled_level_eV": -9.27, "orbital_gap_eV": 7.47, "zero_point_energy_kJ_per_mol": 39.0, "entropy_at_298_K_J_per_mol_K": 268, "strongest_harmonic_infrared_bands_[cm⁻¹,km/mol]": [[745, 27], [783, 9], [911, 177], [1095, 256], [2697, 69]], "atoms_Å": "B 0.000 0.000 0.000; H -0.209 -0.085 -1.164; Cl 1.224 1.085 0.574; Cl -0.923 -0.961 1.110"}}, {"species": "Me2CO", "name": "acetone", "formula": "C3H6O", "smiles": "CC(C)=O", "spin": "singlet"}], "run_times": ["search over shapes, conformers and spins, with the learned potential OrbMol-v2, 3 runs (4 to 14 atoms): 17 to 78 s each on 4 vCPUs (AMD EPYC, Intel Xeon).", "PBE0-D3(BJ) relaxations and vibrations, in the DFT code (14 atoms): 79 s on 8 vCPUs (AMD EPYC).", "single points in four functionals, with PBE0's charges and bond orders, in the DFT code, 2 runs (14 atoms): 77 s each on 8 vCPUs (AMD EPYC).", "PBE0-D3(BJ) relaxations and vibrations, in the DFT code, 2 runs (4 to 10 atoms): 15 to 49 s each on 4 vCPUs (AMD EPYC).", "single points in four functionals, with PBE0's charges and bond orders, in the DFT code, 2 runs (4 to 10 atoms): 21 to 29 s each on 4 vCPUs (AMD EPYC).", "CCSD(T) in a triple-zeta basis, and MP2 in a quadruple-zeta one, in the DFT code, 2 runs (14 atoms): 97 to 105 s each on 16 vCPUs (AMD EPYC).", "CCSD(T) in a triple-zeta basis, and MP2 in a quadruple-zeta one, in the DFT code (4 atoms): 15 s on 4 vCPUs (AMD EPYC).", "CCSD(T) in a triple-zeta basis, and MP2 in a quadruple-zeta one, in the DFT code (10 atoms): 11 s on 8 vCPUs (AMD EPYC).", "search for the saddle point, with the learned potential OrbMol-v2 (14 atoms): 186 s on 4 vCPUs (AMD EPYC).", "PBE0-D3(BJ) saddle search and vibrations, in the DFT code (14 atoms): 323 s on 8 vCPUs (AMD EPYC)."]}